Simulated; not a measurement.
{"formula": "TiRuPtGa", "space_group": "I-4m2", "property": "Mössbauer parameters", "of": {"nucleus": "99Ru"}, "method": {"name": "r²SCAN", "program": "dft", "known_error": "In our tests its isomer shifts missed 11 measured ones by 0.06 mm/s on average, of a range of 1.9."}, "notes": ["The parameters are for atoms at rest. Velocities are for the γ ray of 89.4 keV. The coupling is eQVzz, for the excited level's tabulated quadrupole moment Q of +231 mb (Stone, IAEA, INDC(NDS)-0833, 2021).", "The isomer shift is against Ru metal, from the density at the nucleus by a straight line that is fitted to the measured shifts of 11 sites. Four of those are complex ions, which we calculated in salts of our own choice. We haven't compared this nucleus's calculated couplings with measured ones.", "Spin–orbit coupling is left out, which can move the gradients at and beside Pt. In our tests it moved some heavy elements' by next to nothing, and Bi's in Bi₂Se₃ by over half."], "structure": {"cell": {"a": 4.097, "c": 6.865}, "sites": [["Ti", "2a", 0, 0, 0], ["Ru", "2c", 0, 0.5, 0.25], ["Pt", "2d", 0, 0.5, 0.75], ["Ga", "2b", 0, 0, 0.5]], "relaxed_in": "r²SCAN", "starting_structure": "a calculated one from the Alexandria database"}, "values": {"sites": {"Ru": {"isomer_shift_mm_per_s": -0.4, "quadrupole_coupling_mm_per_s": 0.31, "Vzz_1e21_V_per_m2": 4.01, "asymmetry": 0, "Vzz_axis": "along c"}}}, "ground_state": {"method": "r²SCAN", "program": "dft", "energy_above_hull_meV_per_atom": 0, "magnetic_order": "none"}, "notes_on_the_results": {"notes": ["By Löwdin's projections, Ru's d orbitals hold 7.52 electrons, and dxy + dx²−y² − (dxz + dyz)/2 − dz² is −0.09, with z along the axis of Vzz. These counts move charge from anions to cations, so they compare only between sites with like neighbours, and to about 0.03 electron. A positive imbalance makes Vzz more positive, but uneven p orbitals, which aren't counted, often outweigh it."]}, "run_times": {"this_property": ["r²SCAN single point with electric field gradients (4 atoms, 18,000 k-points): 27 s on 16 vCPUs (AMD EPYC).", "r²SCAN single point with electric field gradients (4 atoms, 6,912 k-points): 42 s on 4 vCPUs (AMD EPYC).", "r²SCAN single point (4 atoms, 3,888 k-points): 37 s on 4 vCPUs (AMD EPYC).", "Together these used 12 vCPU-minutes."]}}